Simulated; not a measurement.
{"material": "Al0.75Sc0.25N with Y on 12.5% of the cation sites, stress-free", "series": ["Al0.75Sc0.25N with 6 X on cation sites, in a cell of 48 formula units, stress-free: the element X changes", "Al0.75Sc0.25N with n Y on cation sites, in a cell of 48 formula units, stress-free: the number n changes", "Wurtzites with 6 Y on cation sites, in a cell of 48 formula units, stress-free: the host changes"], "method": "Plane-wave PAW DFT in our DFT code, with static nuclei, in a neutral periodic cell of 48 formula units, Al30Sc12Y6N48. Structures were searched with the learned potential PET-MAD, which also proposed the steps, and relaxed on r²SCAN+rVV10's forces at the k-point (¼, ¼, ¼). Values in r²SCAN, PBEsol and LDA are each relaxed again in that functional, on its own lattice, and HSE06's are single points on the r²SCAN+rVV10 structures. Energies, gaps and charges are taken on four k-points that include Γ, after a search for lower electronic states, which also tries spin in the main method, and in the others if the gap is narrow. A gap is between the last filled and the first empty level there, a defect's included. The smooth cutoff is centred at 570 eV, or 510 eV in HSE06. The cell's size and c/a are free, and it keeps its hexagonal shape. The cations are in one fixed quasi-random arrangement. Coordinations are Hoppe's effective ones, with their weighted bond lengths. The dopants' and vacancies' sites aren't searched again in the reversed state, so it can differ in energy. Uniform reversal is a climbing elastic band on which the columns of atoms along c are held in step. The atoms are otherwise free. A barrier is its top over the starting state. That top wasn't tested for a second unstable direction, so a lower way may lie beside it. The polarisation is half the charge that a reversal moves along c, by Berry phases. Those phases, and the images' and the reversed state's energies, are at (¼, ¼, ¼). The steepest slope is the field along c at which the band's own path would run downhill throughout. Nothing is relaxed in a field, so it only estimates the intrinsic coercive field. Real films switch by nuclei and moving walls, at lower fields. The free path holds no atoms, and its barrier depends on the cell's size. It was searched with PET-MAD, on which its way between the saddles rests. The other methods have only the saddle that is highest in the main one.", "known_errors": ["The checks against measurements give mean differences, for r²SCAN+rVV10 unless another method is named. Our marks were set beforehand. A value's is in brackets, and changes between compositions or stresses have to be within 50% of their size, with 80% going the right way.", "The polarisation, against the remanent one of AlScN, AlBN, AlYN, AlGdN, GaScN and ZnMgO films: 7% off on 15 values (mark 10%); the changes are 37% off; 6 of 6 go the right way. This met our marks.", "The steepest slope of a uniform reversal's energy against its polarisation, in stress-free cells, against alloy films' coercive fields: 4.0 times as large on 9 values (mark 50%). This missed our marks. In clamped AlScN it's 6 times. Films switch by nuclei and moving walls.", "That slope's relative changes, against those of coercive fields: the changes are 39% off; 12 of 14 go the right way. This met our marks.", "Barriers have no measured values. Other dopants weren't checked, nor the effects of vacancies.", "VASP's r²SCAN+rVV10 differs by 1% on 6 barriers (of 228 meV per formula unit on average).", "In undoped crystals, on 24 barriers (of 409 meV per formula unit on average), the differences from the RPA are 3% for r²SCAN+rVV10, 4% for r²SCAN, 8% for PBEsol, 4% for LDA and 2% for HSE06.", "The free path is searched twice, the second time harder, and the lower sound one is kept. ", "Our DFT code warns that the Berry phases' mesh is coarse, but 2×2×4 k-points changed 7 polarisations by 0.2% at most.", "Another quasi-random arrangement of the dopants changed 12 uniform barriers by 4% on average, and 19 meV per formula unit at most."], "starting_state": {"r²SCAN+rVV10": {"a_A": 3.322, "c_A": 5.028, "c_over_a": 1.514, "mean_u": 0.3992, "least_and_most_buckling_of_a_column_A": [0.28, 0.64], "volume_per_cation_site_A3": 24.02, "by_element": {"Al": {"coordination": 3.9, "bond_A": 1.912, "bader_charge_e": 2.49}, "Y": {"coordination": 4.2, "bond_A": 2.22, "bader_charge_e": 1.97}, "Sc": {"coordination": 4.0, "bond_A": 2.092, "bader_charge_e": 1.88}, "N": {"coordination": 3.6, "bond_A": 1.962, "bader_charge_e": -2.27}}}, "gap_eV": {"r²SCAN+rVV10": 3.54, "HSE06": 4.38}}, "uniform_reversal": {"by the layered hexagonal structure": {"motion": "Each buckled layer flattens, and buckles the other way.", "barrier_meV_per_formula_unit": {"r²SCAN+rVV10": 116.5, "r²SCAN": 125.5, "PBEsol": 80.1, "LDA": 75.7, "HSE06": 112.9}, "polarisation_uC_per_cm2": {"r²SCAN+rVV10": 103.1, "r²SCAN": 103.9, "PBEsol": 101.1, "LDA": 101.4}, "steepest_slope_as_a_field_there_and_back_MV_per_cm": {"r²SCAN+rVV10": [15.2, 15.3], "r²SCAN": [16.1, 16.2], "PBEsol": [11.2, 11.3], "LDA": [10.9, 11.0]}, "reversed_state's_energy_meV_per_formula_unit": {"r²SCAN+rVV10": 9.5, "r²SCAN": 9.0, "PBEsol": 8.0, "LDA": 8.9}, "r²SCAN+rVV10": {"anions'_mean_travel_against_the_cations_A": 1.022, "effective_charge_of_an_anion_over_that_travel_e": -3.03, "images": {"charge_switched_uC_per_cm2": [0.0, 7.1, 16.8, 30.8, 51.0, 79.8, 121.4, 142.1, 163.1, 178.6, 190.3, 199.4, 206.3], "energy_meV_per_formula_unit": [0.0, 6.3, 25.8, 57.3, 91.2, 111.5, 115.8, 110.7, 89.4, 60.8, 34.4, 15.9, 9.5], "largest_force_left_eV_per_A": 0.04}}, "top": {"r²SCAN+rVV10": {"a_A": 3.474, "c_A": 4.412, "c_over_a": 1.27, "mean_u": 0.517, "least_and_most_buckling_of_a_column_A": [-0.1, -0.04], "volume_per_cation_site_A3": 23.06, "by_element": {"Al": {"coordination": 4.3, "bond_A": 1.973, "bader_charge_e": 2.5}, "Y": {"coordination": 4.8, "bond_A": 2.232, "bader_charge_e": 1.95}, "Sc": {"coordination": 4.7, "bond_A": 2.122, "bader_charge_e": 1.88}, "N": {"coordination": 4.2, "bond_A": 2.025, "bader_charge_e": -2.28}}}, "gap_eV": {"r²SCAN+rVV10": 1.95, "HSE06": 2.74}}}}, "lowest_free_path_found": {"search": "PET-MAD relaxed 10 paths, towards 1 reversed state. The one that was kept, by its r²SCAN+rVV10 top, began as the route by the layered hexagonal structure, taken by single columns. It has 18 high summits in PET-MAD, of which r²SCAN+rVV10 refined 1.", "barrier_meV_per_formula_unit": {"r²SCAN+rVV10": 51.6, "r²SCAN": 48.9, "PBEsol": 49.0, "LDA": 50.7, "HSE06": 48.1}, "r²SCAN+rVV10": {"barrier_eV_per_cell": 2.48, "barrier_over_the_lowest_uniform_one": 0.44, "columns_at_the_top": {"under a fifth of the way": 10, "on their way": 1, "over four fifths of the way": 13}}, "top": {"r²SCAN+rVV10": {"a_A": 3.337, "c_A": 5.043, "c_over_a": 1.511, "mean_u": 0.5143, "least_and_most_buckling_of_a_column_A": [-0.65, 0.64], "volume_per_cation_site_A3": 24.31, "by_element": {"Al": {"coordination": 3.9, "bond_A": 1.907, "bader_charge_e": 2.49}, "Y": {"coordination": 4.2, "bond_A": 2.232, "bader_charge_e": 1.98}, "Sc": {"coordination": 4.0, "bond_A": 2.09, "bader_charge_e": 1.88}, "N": {"coordination": 3.6, "bond_A": 1.957, "bader_charge_e": -2.27}}}, "gap_eV": {"r²SCAN+rVV10": 3.06, "HSE06": 3.87}}}, "changes": {"from": "AlN with Sc on 25% of the cation sites, stress-free", "the barrier to uniform reversal by the layered hexagonal structure, in meV per formula unit": {"r²SCAN+rVV10": -0.9, "r²SCAN": -1.3, "PBEsol": -5.3, "LDA": -4.1, "HSE06": -2.4, "methods_agree_on_the_sign": "too close to tell"}, "the barrier on the lowest free path found, in meV per formula unit": {"r²SCAN+rVV10": -23.6, "r²SCAN": -24.3, "PBEsol": -22.4, "LDA": -22.7, "HSE06": -24.2, "methods_agree_on_the_sign": "yes"}, "the polarisation that reverses by the layered hexagonal structure, in μC/cm²": {"r²SCAN+rVV10": -13.8, "r²SCAN": -13.4, "PBEsol": -14.5, "LDA": -15.2, "methods_agree_on_the_sign": "yes"}}, "r²SCAN+rVV10_structure_at_the_top_by_the_layered_hexagonal_structure": {"cell_A": [[10.423, 0.0, 0.0], [0.0, 12.036, 0.0], [0.0, 0.0, 8.823]], "fractional_positions": {"Al": "0.9972 0.9998 0.9714; 0.1619 0.2399 0.9752; 0.9966 0.1565 0.2144; 0.1728 0.4125 0.2109; 0.9908 0.0000 0.4690; 0.9954 0.1520 0.7245; 0.0015 0.4958 0.9794; 0.1589 0.9234 0.2265; 0.0047 0.5002 0.4622; 0.1636 0.7558 0.4733; 0.9954 0.6710 0.7241; 0.1563 0.9187 0.7135; 0.3376 0.1643 0.2137; 0.4983 0.4110 0.2241; 0.5097 0.2451 0.4645; 0.3374 0.5036 0.9756; 0.5016 0.7580 0.9643; 0.5023 0.9228 0.2219; 0.4991 0.7577 0.4749; 0.5053 0.9188 0.7179; 0.8418 0.2383 0.9731; 0.6701 0.1627 0.2254; 0.6675 0.0044 0.4679; 0.8321 0.2329 0.4670; 0.6715 0.1587 0.7159; 0.8277 0.7598 0.9654; 0.8316 0.9269 0.2153; 0.6629 0.5002 0.4621; 0.6617 0.6750 0.7193; 0.8324 0.9255 0.7268", "Y": "0.1639 0.2433 0.4646; 0.1666 0.4171 0.7317; 0.9961 0.6687 0.2205; 0.8358 0.4073 0.7166; 0.6716 0.5062 0.9768; 0.8280 0.7596 0.4819", "Sc": "0.1586 0.7559 0.9649; 0.3266 0.9937 0.9746; 0.5065 0.2491 0.9790; 0.3359 0.9924 0.4694; 0.3397 0.1599 0.7267; 0.5053 0.4153 0.7139; 0.3355 0.6763 0.2192; 0.3372 0.5058 0.4631; 0.3357 0.6790 0.7200; 0.6681 0.0004 0.9739; 0.8393 0.4004 0.2269; 0.6567 0.6780 0.2232", "N": "0.9961 0.9988 0.2279; 0.1669 0.2430 0.2101; 0.9852 0.1534 0.4766; 0.1625 0.4260 0.4678; 0.9980 0.9960 0.7319; 0.1533 0.2301 0.7440; 0.9987 0.1589 0.9842; 0.1709 0.4178 0.9899; 0.0129 0.4866 0.2245; 0.1703 0.7681 0.2341; 0.0124 0.6599 0.4902; 0.1476 0.9166 0.4764; 0.9980 0.5176 0.7378; 0.1516 0.7608 0.7244; 0.9829 0.6630 0.9681; 0.1504 0.9231 0.9834; 0.3316 0.0014 0.2283; 0.5033 0.2454 0.2316; 0.3550 0.1638 0.4766; 0.5093 0.4065 0.4691; 0.3310 0.9833 0.7257; 0.5186 0.2417 0.7278; 0.3284 0.1678 0.9819; 0.4877 0.4184 0.9868; 0.3365 0.4936 0.2236; 0.4965 0.7693 0.2340; 0.3321 0.6857 0.4791; 0.5154 0.9158 0.4781; 0.3446 0.5097 0.7328; 0.5113 0.7630 0.7257; 0.3432 0.6693 0.9775; 0.4987 0.9115 0.9820; 0.6654 0.0024 0.2324; 0.8359 0.2289 0.2352; 0.6669 0.1645 0.4724; 0.8390 0.4119 0.4676; 0.6642 0.0007 0.7258; 0.8351 0.2214 0.7260; 0.6821 0.1704 0.9882; 0.8544 0.3977 0.9840; 0.6597 0.4958 0.2389; 0.8211 0.7721 0.2197; 0.6455 0.6614 0.4819; 0.8288 0.9393 0.4862; 0.6642 0.5166 0.7169; 0.8287 0.7588 0.7385; 0.6630 0.6893 0.9743; 0.8424 0.9186 0.9750"}}, "run_times": ["one route's r²SCAN+rVV10 relaxations and elastic bands in our DFT code, with starts and steps from PET-MAD (96 atoms): 547 s on 8 vCPUs (AMD EPYC).", "a search for paths with PET-MAD, and its r²SCAN+rVV10 saddles in our DFT code, 2 runs (96 atoms): 3,814 to 8,749 s each on 8 vCPUs (AMD EPYC).", "r²SCAN+rVV10 single points in our DFT code, with a search for lower electronic states and Bader charges (96 atoms): 1,676 s on 8 vCPUs (Intel Xeon).", "the phases, bands and saddle relaxed again in r²SCAN, in our DFT code, with steps from PET-MAD (96 atoms): 1,281 s on 8 vCPUs (Intel Xeon).", "r²SCAN single points in our DFT code, with a search for lower electronic states (96 atoms): 597 s on 8 vCPUs (Intel Xeon).", "the phases, bands and saddle relaxed again in PBEsol, in our DFT code, with steps from PET-MAD (96 atoms): 433 s on 8 vCPUs (AMD EPYC).", "PBEsol single points in our DFT code, with a search for lower electronic states (96 atoms): 70 s on 8 vCPUs (AMD EPYC).", "the phases, bands and saddle relaxed again in LDA, in our DFT code, with steps from PET-MAD (96 atoms): 1,002 s on 8 vCPUs (Intel Xeon).", "LDA single points in our DFT code, with a search for lower electronic states (96 atoms): 112 s on 8 vCPUs (Intel Xeon).", "HSE06 single points in our DFT code, with a search for lower electronic states (96 atoms): 1,762 s on 16 vCPUs (Intel Xeon).", "r²SCAN+rVV10 single points in our DFT code, with a search for lower electronic states and Berry phases (96 atoms): 699 s on 8 vCPUs (AMD EPYC).", "r²SCAN single points in our DFT code, with a search for lower electronic states and Berry phases (96 atoms): 394 s on 8 vCPUs (AMD EPYC).", "PBEsol single points in our DFT code, with a search for lower electronic states and Berry phases (96 atoms): 105 s on 8 vCPUs (AMD EPYC).", "LDA single points in our DFT code, with a search for lower electronic states and Berry phases (96 atoms): 119 s on 8 vCPUs (AMD EPYC)."]}